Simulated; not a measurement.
{"formula": "Tl2Ti3O7", "space_group": "P2_1/m", "property": "relaxed structure and formation energy", "method": {"name": "r²SCAN", "program": "our DFT code", "known_error": "On oxides and halides in our tests, it missed measured formation enthalpies by 0.07 eV per atom and volumes by 1% on average. Its competing phases and elements may have used any of our builds. Put on one zero, their energies agreed within 0.13 meV per atom in nine of ten, but about one magnetic run in fifty ended in another state."}, "notes": ["A learned potential took the relaxation's first steps, and DFT finished it. No distortion of lower symmetry was looked for, except any that an order of spins or orbitals brings, so the crystal may be unstable against one.", "The values with spin–orbit coupling rest on a further run, with no atom moved. All the others leave it out. In our tests on six compounds, our DFT code and VASP differed by 0.01 eV per atom on average in the coupling's effect on the formation energy.", "The hull is built from a list of measured and predicted phases of these elements, in the same method. Most of those were relaxed by a learned potential and then loosely by DFT, which in a few left the potential's cell as it was.", "In our tests the cohesive energies of 22 transition metals missed by 0.4 eV per atom on average, and a compound carries its elements' errors in proportion.", "Without spin–orbit coupling, which lowers free atoms of Tl, Pb, Bi and Po, the cohesive energy is too high.", "A label such as Tl1 counts that element's sites, in the structure's order.", "The formation energy is relative to hcp Tl, ω-Ti (lower in r²SCAN than its usual form) and O₂ molecules.", "Our list of phases has no other structure of this formula, so none was compared.", "In a wide-gap oxide of Ti, V, Nb, Ta, Mo or W, the gap in r²SCAN is typically 0 to 15% below the measured edge of absorption, by our tests."], "structure": {"cell": {"a": 9.289, "b": 3.769, "c": 10.092, "beta": 96.51}, "sites": [["Tl", "2e", 0.1161, 0.25, 0.1656], ["Tl", "2e", 0.665, 0.25, 0.0621], ["Ti", "2e", 0.1498, 0.25, 0.7019], ["Ti", "2e", 0.4728, 0.25, 0.6236], ["Ti", "2e", 0.7757, 0.25, 0.5314], ["O", "2e", 0.1159, 0.25, 0.8703], ["O", "2e", 0.2529, 0.25, 0.5128], ["O", "2e", 0.3737, 0.25, 0.7679], ["O", "2e", 0.5506, 0.25, 0.429], ["O", "2e", 0.6659, 0.25, 0.681], ["O", "2e", 0.834, 0.25, 0.3397], ["O", "2e", 0.949, 0.25, 0.6262]], "relaxed_in": "r²SCAN", "before_relaxation": {"source": "a guess, made by putting other elements into another crystal's structure, and relaxing or resizing it with learned potentials", "space_group": "P2_1/m", "cell": {"a": 9.287, "b": 3.777, "c": 10.088, "beta": 95.71}, "sites": [["Tl", "2e", 0.1152, 0.25, 0.1613], ["Tl", "2e", 0.663, 0.25, 0.0672], ["Ti", "2e", 0.1467, 0.25, 0.7017], ["Ti", "2e", 0.4715, 0.25, 0.6227], ["Ti", "2e", 0.7758, 0.25, 0.5315], ["O", "2e", 0.1102, 0.25, 0.8706], ["O", "2e", 0.252, 0.25, 0.5134], ["O", "2e", 0.3708, 0.25, 0.7679], ["O", "2e", 0.5512, 0.25, 0.4287], ["O", "2e", 0.6634, 0.25, 0.6799], ["O", "2e", 0.8361, 0.25, 0.3387], ["O", "2e", 0.9481, 0.25, 0.6253]]}}, "values": {"formation_energy_eV_per_atom": -2.71, "energy_above_hull_meV_per_atom": 0, "cohesive_energy_eV_per_atom": 5.89, "band_gap_eV": 3.05, "gap_is_direct": true, "least_direct_gap_eV": 3.05, "density_g_per_cm3": 6.28, "volume_Å3_per_atom": 14.63, "magnetic_order": "none", "formation_energy_with_spin_orbit_eV_per_atom": -2.682, "band_gap_with_spin_orbit_eV": 3.03, "least_direct_gap_with_spin_orbit_eV": 3.03, "dimensions_of_bonding": 3, "is_polar": false, "nearest_neighbours_Å": {"Ti–O": 1.76, "Tl–O": 2.6}, "neighbours": {"Tl1": "7 O at 2.85 to 3.06 Å [1 more O at 3.32 Å]", "Tl2": "5 O (2 at 2.60, 2 at 2.80 and 1 at 3.05 Å)", "Ti1, Ti2 and Ti3": "6 O at 1.76 to 2.23 Å [TiO₆ octahedron, uneven bonds, angles 76 to 108°]", "O1": "1 Ti at 1.76 Å and 5 Tl (2 at 2.80, 2 at 2.85 and 1 at 2.98 Å)", "O2": "4 Ti (2 at 1.95, 1 at 2.22 and 1 at 2.23 Å, the nearest two 151° apart)", "O3": "2 Ti at 1.81 and 2.11 Å (109° apart) and 2 Tl at 2.60 Å", "O4": "4 Ti (2 at 1.96, 1 at 2.17 and 1 at 2.22 Å)", "O5": "2 Ti at 1.82 and 1.92 Å (110° apart) and 2 Tl at 3.06 Å", "O6": "3 Ti (2 at 1.94 and 1 at 2.07 Å) and 1 Tl at 3.05 Å", "O7": "2 Ti at 1.78 and 1.93 Å (171° apart) and 2 Tl at 2.94 Å"}, "shortest_distances_of_other_pairs_Å": {"Ti–Ti": 3.06, "Tl–Ti": 3.35, "Tl–Tl": 3.69}, "lowest_mixture_of_other_formulas": [{"formula": "Tl2Ti6O13", "space_group": "C2/m", "share_of_atoms": 0.7, "formation_energy_eV_per_atom": -2.98, "structure_is_by_analogy": true}, {"formula": "Tl2TiO3", "space_group": "Pnma", "share_of_atoms": 0.3, "formation_energy_eV_per_atom": -2.076, "structure_is_from": "the Materials Project"}], "energy_above_that_mixture_meV_per_atom": -1}, "notes_on_the_results": {"notes": ["Through its 7 O, Tl1 shares faces with 2 Tl, edges with 3 Tl and 4 Ti, and corners with 4 Tl and 3 Ti. Through its 5 O, Tl2 shares faces with 2 Ti, edges with 3 Tl, and corners with 4 Tl (Tl–O–Tl 81 to 173°) and 3 Ti. Through its 6 O, Ti1 shares faces with 2 Tl, edges with 2 Tl and 3 Ti, and corners with 1 Tl and 3 Ti (Ti–O–Ti 152 to 171°). Through its 6 O, Ti2 shares edges with 6 Ti, and corners with 4 Tl and 2 Ti (Ti–O–Ti 147°). Through its 6 O, Ti3 shares edges with 2 Tl and 5 Ti, and corners with 1 Tl and 3 Ti (Ti–O–Ti 151 to 171°).", "The relaxed crystal is itself among the listed phases, one built by analogy with a form of Na₂Ti₃O₇.", "No moments survive from a start with parallel spins.", "The band gap is direct, at the zone-boundary point k = (0.5, 0, 0). The valence bands are as high at a point near k = (0.03, 0.42, 0), to within 0.01 eV. The conduction bands are as low at the zone-boundary point k = (0.5, 0, −0.5), to within 0.01 eV. Here k is in the reciprocal axes of the conventional cell."]}, "run_times": {"relaxation_and_ground_state": ["The learned potential PET-MAD, first guess at the structure, which DFT may not use (24 atoms): 15 s on 4 vCPUs (Intel Xeon).", "Our DFT code, r²SCAN single point, 2 runs (24 atoms): 11 s (20 k-points) and 35 s (30 k-points, spin-polarised) on 4 vCPUs (Intel Xeon).", "Our DFT code, r²SCAN relaxation, 2 runs (24 atoms): 19 s (30 k-points, 9 steps) and 24 s (120 k-points, 2 steps) on 16 vCPUs (Intel Xeon).", "Our DFT code, r²SCAN single point with band energies, 2 runs (24 atoms, 30 k-points): 16 s (bands at 69 k-points) and 21 s (bands at 57 k-points) on 16 vCPUs (Intel Xeon).", "Our DFT code, r²SCAN single point with band energies (24 atoms, 30 k-points, bands at 15 k-points): 29 s on 4 vCPUs (Intel Xeon).", "Our DFT code, r²SCAN+SOC single point with band energies (24 atoms, 20 k-points, bands at 13 k-points): 20 s on 16 vCPUs (Intel Xeon).", "Together these used 33 vCPU-minutes."]}}